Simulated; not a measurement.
{"formula": "La2SeSF2", "space_group": "P4mm", "property": "piezoelectric response", "method": {"name": "r²SCAN, from the Berry phases and stresses of strained cells, the Born charges and the vibrations at Γ, at 0 K", "program": "dft", "known_error": "In our tests of r²SCAN on three crystals like wurtzite, d₃₃ was 2 to 20% from the measured one, and a soft crystal's coefficients, or those whose electrons' and atoms' parts largely cancel, can be much further off."}, "notes": ["The coefficients are the independent ones of one domain, in Voigt's notation, with x along a and y in the plane of a and b. e is for a held strain, and d for a free crystal. Both change sign in the inverted crystal.", "The remaining notes are on the crystal's structure and ground state.", "The gap in r²SCAN is typically 20 to 30% too narrow, by our tests."], "values": {"largest_longitudinal_e_C_per_m2": 0.5, "largest_longitudinal_d_pC_per_N": 7.6, "largest_shear_d_pC_per_N": 9.6, "size_of_hydrostatic_d_pC_per_N": 1.4, "largest_longitudinal_g_mV_m_per_N": 49.1, "largest_thickness_coupling_k2_percent": 1.3, "largest_shear_thickness_coupling_k2_percent": 1.9, "largest_clamped_film_e31f_C_per_m2": 0.46, "largest_harvesting_figure_GPa": 1.4, "e_C_per_m2": {"e15": 0.27, "e31": 0.13, "e33": -0.5}, "d_pC_per_N": {"d15": 5.9, "d31": 3.1, "d33": -7.6}, "elastic_constants_GPa": {"C11": 152, "C12": 64.7, "C13": 71.0, "C33": 123, "C44": 45.4, "C66": 55.0}}, "structure": {"cell": {"a": 4.106, "c": 7.08}, "sites": [["La", "1a", 0, 0, 0], ["La", "1b", 0.5, 0.5, 0.4475], ["Se", "1a", 0, 0, 0.5746], ["S", "1b", 0.5, 0.5, 0.8783], ["F", "2c", 0.5, 0, 0.2232]], "relaxed_in": "r²SCAN", "starting_structure": "a calculated one from the Open Quantum Materials Database"}, "ground_state": {"method": "r²SCAN", "program": "dft", "energy_above_hull_meV_per_atom": 14, "magnetic_order": "none"}, "notes_on_the_results": {"notes": ["The longitudinal e is largest in size along c, at −0.50 C/m². Of that, +0.04 comes from the electrons with the atoms held, and −0.54 from the atoms' shifts, to which the vibration at 142 cm⁻¹ (60% La, 25% Se and 11% S, by kinetic energy) gives −0.51.", "A plate's most nearly longitudinal thickness vibration has a coupling k² of up to 1.3%, with the plate's normal along c. Along it, the static permittivity with the cell held is 17.1, and the stiffness against stretching is 123 GPa. A shear thickness vibration's k² is up to 1.9%, with the normal along (x, y, z) = (0.49, 0.00, 0.87). Its motion is along (x, y, z) = (0.81, 0.00, −0.58), with an e of 0.32 C/m² in size and a stiffness at zero field of 35.2 GPa. The static permittivity along that normal is 17.3.", "In a film that its substrate holds in the plane, the transverse coefficient e₃₁,f, which is the charge on its faces for a stretch in the plane, is up to 0.46 C/m² in size, with the film's normal along (x, y, z) = (0.83, 0.00, 0.56). With that normal, e₃₁,f is −0.46 C/m² for a stretch along (x, y, z) = (−0.56, 0.00, 0.83), against +0.01 for one across that. Of the −0.46, +0.05 comes from the electrons with the atoms held, and −0.51 from the atoms' shifts. The harvesting figure e₃₁,f²/ε is up to 1.4 GPa, with the normal along (x, y, z) = (0.83, 0.00, 0.56), where the film's relative permittivity is 17.8.", "In size, the largest longitudinal d is 7.6 pC/N, along c. The largest voltage coefficient g of a plate with electrodes on its faces, which is d over the free crystal's permittivity, both along its normal, is 49.1 mV m/N, along c. The largest shear coefficient of any cut is 9.6 pC/N in size, with the field along any direction 32° from c, and the shear in a plane that contains the field. The hydrostatic coefficient, which is the polarisation that an equal pressure on all sides gives, is 1.4 pC/N in size. For a field along the polar axis, in whichever sense gives the larger result, the least of the three principal strain coefficients is −3.1 pC/N."]}, "run_times": {"this_property": ["r²SCAN DFPT Γ-point phonons, permittivity and Born charges with their ground state (6 atoms, 128 k-points, further k-points of its own for the field's response): 58 s on 4 vCPUs (AMD EPYC).", "r²SCAN single point with Berry-phase polarisation, 5 runs (6 atoms, 320 k-points): 12 to 22 s each on 4 vCPUs (AMD EPYC), summing to 82 s.", "Together these used 9.3 vCPU-minutes."]}}